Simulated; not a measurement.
{"property": "the equilibrium shape of a monolayer island, and the repulsion between steps, from series of vicinal faces", "crystal": "fcc Pt", "terrace": "(100)", "series": ["Steps on Pt(100), by the step's direction"], "method": "Plane-wave PAW DFT in VASP 6.6.1, in r²SCAN+rVV10, PBEsol, RPBE and LDA, with the dataset Pt (made for PBE), a cutoff of 400 eV and 0.3 eV of first-order Methfessel–Paxton smearing, from which the energies are extrapolated to none. In rVV10, b is 11.95. PBEsol relaxed the atoms, keeping their symmetry, until no force passed 0.010 eV/Å, with rough real-space projectors and 16 to 65 k-points in the whole zone. Each method's energy is a single point on that structure, stretched to the method's own bulk lattice, on 72 to 312 k-points in PBEsol and as dense a mesh in the others. Each slab's energy includes a small correction for the truncation of its Ewald sum. The runs have no spin. There is no spin–orbit, zero-point or thermal term. No reconstruction was tried, though some real faces and edges have one. The slabs are about 18 Å thick.", "definitions": "A step's energy is that of a vicinal face, which is a regular staircase of steps one layer high, less that of its terraces, from flat slabs, for each length of step. Where an edge can end in several ways the lowest counts. Elastic and dipolar forces between steps add a strength over the squared width to the lone step's energy. The fit takes that form. Its ± adds in quadrature its standard error, from few points, and its change when the terraces' energy comes from the two flat slabs of the nearest thicknesses in place of a line through all. It leaves out other errors that the points share. These terraces are narrow, and electronic interactions, which can have either sign, may outweigh that term, so a strength isn't resolved if it's within about three errors of zero, or if the energies change little more with the width than in the numerical checks. The ratios and the shape use each step's widest terraces, and not the fit. The shape is Wulff's construction for a large island one layer high at 0 K, from these directions alone. At real temperatures kinks round its corners.", "known_errors": "This method missed our check against eight ratios of step energies from measured island shapes, which are at finite temperature. r²SCAN+rVV10's median error was 14% (PBEsol 12%, LDA 10%, RPBE 21%), against our mark of 5%, and 15% for guessing that all steps are alike. It was within 7% on Cu(111), Cu(100), Al(111) and Pb(111), and 22% high on Pt(111). Those figures are for Al's first slabs, which were 18 Å thick. At 24 Å, with a denser k-mesh and wider smearing, r²SCAN+rVV10's ratio for Al(111) goes from 3% low to 7% low, which puts the wrong step lowest. In PBEsol tests, steps' energies on Cu(111), Cu(100), Ru(0001), Mo(110) and Ir(111) stayed within ±1.5% in slabs 16 to 24 Å thick. Al's were up to 17% higher at 18 Å than at 24 Å with a denser k-mesh and wider smearing. From 24 to 36 Å, four of Al's then stayed within ±3%. One on Ir(110) varied by ±9% from 18 to 30 Å, one on Pb(100) by ±10% from 18 to 24 Å, and one on Pb(111) by ±13% from 18 to 36 Å. On wide terraces of Cu and Ag, a k-mesh 1.7 times as dense each way moved them by 1 to 3%. So a ratio within about 5% of one isn't resolved.", "steps": {"the step along [010]": {"vicinal_faces": ["(301)", "(401)", "(501)", "(701)"], "terraces'_widths_in_PBEsol_ang": [5.9, 7.8, 9.8, 13.7], "energies_meV_per_ang": {"r²SCAN+rVV10": [68.6, 59.9, 55.2, 56.5], "PBEsol": [73.2, 65.9, 62.1, 62.5], "RPBE": [42.1, 35.6, 32.0, 32.6], "LDA": [80.4, 72.8, 68.7, 69.0]}, "each_one's_largest_change_in_PBEsol_on_a_thinner_slab_or_a_coarser_k_mesh_meV_per_ang": [5.1, 0.8, 0.9, 4.3], "fitted_lone_step's_energy_meV_per_ang": {"r²SCAN+rVV10": "51.4 ± 4.2", "PBEsol": "58.5 ± 3.5", "RPBE": "28.9 ± 2.4", "LDA": "64.8 ± 3.7"}, "fitted_strength_of_repulsion_meV_ang": {"r²SCAN+rVV10": "571 ± 160", "PBEsol": "488 ± 123", "RPBE": "455 ± 102", "LDA": "517 ± 126"}, "sides_that_symmetry_makes_alike": 4, "share_of_the_island's_outline_percent": {"r²SCAN+rVV10": 0, "PBEsol": 0, "LDA": 0}}, "the step along [011]": {"vicinal_faces": ["(3 -1 1)", "(5 -1 1)", "(7 -1 1)", "(11 -1 1)"], "terraces'_widths_in_PBEsol_ang": [4.2, 6.9, 9.7, 15.2], "energies_meV_per_ang": {"r²SCAN+rVV10": [49.9, 17.3, 11.6, 13.1], "PBEsol": [48.2, 19.5, 13.8, 13.9], "RPBE": [25.5, -0.7, -5.2, -4.8], "LDA": [53.5, 23.9, 17.5, 17.6]}, "each_one's_largest_change_in_PBEsol_on_a_thinner_slab_or_a_coarser_k_mesh_meV_per_ang": [2.0, 3.6, 1.2, 1.7], "fitted_lone_step's_energy_meV_per_ang": {"r²SCAN+rVV10": "5.6 ± 4.4", "PBEsol": "8.0 ± 3.4", "RPBE": "-10.4 ± 2.8", "LDA": "11.5 ± 3.6"}, "fitted_strength_of_repulsion_meV_ang": {"r²SCAN+rVV10": "747 ± 114", "PBEsol": "678 ± 82", "RPBE": "625 ± 81", "LDA": "704 ± 81"}, "sides_that_symmetry_makes_alike": 4, "share_of_the_island's_outline_percent": {"r²SCAN+rVV10": 100, "PBEsol": 100, "LDA": 100}}}, "lowest_step": {"r²SCAN+rVV10": "the step along [011]", "PBEsol": "the step along [011]", "RPBE": "the step along [011]", "LDA": "the step along [011]"}, "ratios_of_energies_to_that_of_the step along [011]": {"the step along [010]": {"r²SCAN+rVV10": 4.31, "PBEsol": 4.49, "LDA": 3.92}}, "island's_greatest_width_divided_by_its_least": {"r²SCAN+rVV10": 1.41, "PBEsol": 1.41, "LDA": 1.41}, "bulk_lattices_ang": {"r²SCAN+rVV10": {"a": 3.935}, "PBEsol": {"a": 3.917}, "RPBE": {"a": 3.991}, "LDA": {"a": 3.902}}, "doubts": ["Some of these results are doubtful; see the notes after them."], "notes_on_the_results": {"doubts": ["Of the (3 -1 1) face: The thinner slab moves PBEsol's dipole of 0.047 debye by 0.014, so the dipoles are only rough.", "Of the (5 -1 1) face: A numerical check moves PBEsol's 54 meV by 10 meV, so the values may be off by about as much.", "Of the (7 -1 1) face: A numerical check moves PBEsol's 38 meV by 6 meV, so the values may be off by about as much. The energy is negative in RPBE, by which the unreconstructed terrace may be unstable against forming steps.", "Of the (11 -1 1) face: A numerical check moves PBEsol's 39 meV by 7 meV, so the values may be off by about as much. The energy is negative in RPBE, by which the unreconstructed terrace may be unstable against forming steps.", "The steps around some island would cost no energy in RPBE, so no shape is given there.", "The lowest step's energy is under 20 meV/Å, so a numerical error of a few meV/Å would change the ratios and the shape greatly."]}, "run_times": ["r²SCAN+rVV10 fit of a bulk lattice, in VASP (1 atoms): 153 s on 16 vCPUs (AMD EPYC).", "PBEsol fit of a bulk lattice, in VASP (1 atoms): 38 s on 16 vCPUs (AMD EPYC).", "RPBE fit of a bulk lattice, in VASP (1 atoms): 43 s on 16 vCPUs (AMD EPYC).", "LDA fit of a bulk lattice, in VASP (1 atoms): 37 s on 16 vCPUs (AMD EPYC).", "PBEsol relaxation of a slab, in VASP, 18 runs (4 to 28 atoms): 46 to 724 s each on 16 vCPUs (AMD EPYC, Intel Xeon).", "r²SCAN+rVV10 single point of a slab, in VASP, 19 runs (4 to 28 atoms): 153 to 1,645 s each on 16 vCPUs (AMD EPYC, Intel Xeon).", "PBEsol single point of a slab, in VASP, 33 runs (4 to 28 atoms): 28 to 1,000 s each on 16 vCPUs (AMD EPYC, Intel Xeon).", "RPBE single point of a slab, in VASP, 14 runs (4 to 28 atoms): 48 to 935 s each on 16 vCPUs (AMD EPYC, Intel Xeon).", "LDA single point of a slab, in VASP, 24 runs (4 to 28 atoms): 49 to 810 s each on 16 vCPUs (AMD EPYC, Intel Xeon).", "PBEsol relaxation of a slab, in VASP, 8 runs (32 to 64 atoms): 360 to 2,589 s each on 32 vCPUs (AMD EPYC, Intel Xeon).", "r²SCAN+rVV10 single point of a slab, in VASP, 8 runs (32 to 64 atoms): 760 to 5,114 s each on 32 vCPUs (AMD EPYC).", "PBEsol single point of a slab, in VASP, 18 runs (32 to 64 atoms): 429 to 2,925 s each on 32 vCPUs (AMD EPYC, Intel Xeon).", "RPBE single point of a slab, in VASP, 5 runs (32 to 64 atoms): 644 to 2,599 s each on 32 vCPUs (AMD EPYC, Intel Xeon).", "LDA single point of a slab, in VASP, 9 runs (32 to 64 atoms): 431 to 1,988 s each on 32 vCPUs (AMD EPYC, Intel Xeon)."]}